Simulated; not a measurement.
{"material": "amorphous Tb₀.₆Si₀.₄O₁.₇ on 4H-SiC", "family": "amorphous insulators on GaN and silicon carbide", "design": {"channel": "4H-SiC", "host": "Tb", "guest": "Si", "share": 0.4, "nitrogen": 0}, "what": "one periodic stack of amorphous Tb₀.₆Si₀.₄O₁.₇ and 4H-SiC(0001), with two interfaces", "formula": "Tb22C120H24O75Si135", "method": "Quenched from the melt with the learned potential PET-MAD, and partly relaxed in r²SCAN (our DFT code) with the channel's inner planes held. The barriers use this stack's line-up, HSE06 edges for the channel, and dielectric-dependent PBE0 edges for the vibrating glass. The channel is two mirrored halves, whose backs are capped with hydrogen and face each other across a gap.", "check_against_measurements": {"summary": "Barriers for holes were compared with 18 photoemission values from three groups, mostly of simple oxides on GaN. A change of insulator within one group's values was 0.63 eV off, against 1.03 eV for predicting no change, but among the metal oxides alone it was hardly better than predicting no change. Barriers for electrons failed the same check (1.6 eV off, no better than no change), and oxynitrides, the interface's own dipole and the other properties are unchecked.", "properties": {"barrier for holes": {"bar": "missed, with an error in a change of 0.63 eV, where 0.5 was allowed and predicting no change gives 1.03", "least_change_taken_as_resolved": "0.65 eV"}}, "failed": {"barrier for electrons": "an error in a change of 1.63 eV, against a bar of 0.50 and 1.60 for predicting no change"}}, "known_limit": "Against 12 measured cases on GaN and SiC, ten of this method's conduction edges were within about 0.8 eV, as often high as low. MgO's was about 3 eV too low, and that of an oxide of Al and Ti 1.5 eV too high. So a change in the barrier for electrons between insulators was no better than predicting none. Where our DFT code holds a lanthanide's 4f shell in the core, it uses pslibrary's PAW files with an added f projector. That projector was set by agreement with VASP, so a repeat in VASP isn't wholly independent.", "caveats": ["The learned potential treated Tb as Y. DFT has Tb with its 4f shell in the core, so the edges leave out any 4f levels.", "By our own rule, a cell is partly crystallised if its cations' strongest Bragg peak is over half a perfect crystal's. Glassy ones have 0.15 to 0.4 of it, and some lie between.", "The hybrid's gaps of these glasses can miss those of real films by about 2 eV either way. Silica's is 9.9 eV against a measured 8.9 (Afanas'ev and Stesmans, 2000), and MgO's barriers on GaN are 2.3 eV for holes and 0.1 for electrons, against a measured 1.2 and 2.8 (Supardan and colleagues, 2019)."], "quench_ps": 13.8, "partly_crystallised": false, "strongest_bragg_peak_of_the_cations": 0.186, "barriers_ev": {"electrons": 1.041, "holes": 2.428}, "r2scan_gap_at_one_k_point_ev": 2.642, "largest_force_left_ev_angstrom": 0.046, "structure_from_learned_potential": {"lattice_angstrom": [[9.228, 5.328, 0.0], [-9.228, 5.328, 0.0], [0.0, 0.0, 45.516]], "sites_fractional": [["Si", 0.9992, 0.502, 0.6022], ["Si", 0.1632, 0.8317, 0.5988], ["Si", 0.9966, 1.0, 0.6008], ["Si", 0.1593, 0.3352, 0.603], ["Si", 0.335, 0.6722, 0.6021], ["Si", 0.3281, 0.1651, 0.6002], ["Si", 0.4914, 0.499, 0.6023], ["Si", 0.6667, 0.8365, 0.6048], ["Si", 0.4986, 0.0039, 0.6027], ["Si", 0.6658, 0.3332, 0.6028], ["Si", 0.8272, 0.6636, 0.604], ["Si", 0.8307, 0.1686, 0.6037], ["C", 0.166, 0.6669, 0.5878], ["C", 0.3316, 0.0008, 0.5872], ["C", 0.1632, 0.1687, 0.5883], ["C", 0.3275, 0.5008, 0.5884], ["C", 0.5021, 0.8379, 0.589], ["C", 0.4971, 0.3328, 0.5892], ["C", 0.6625, 0.6668, 0.5899], ["C", 0.8316, 0.0016, 0.5893], ["C", 0.6654, 0.1679, 0.5887], ["C", 0.8312, 0.5009, 0.589], ["C", 0.9936, 0.8312, 0.588], ["C", 0.9952, 0.334, 0.5883], ["Si", 0.1666, 0.6662, 0.5465], ["Si", 0.3337, 0.0003, 0.5461], ["Si", 0.1659, 0.1672, 0.5466], ["Si", 0.3321, 0.5002, 0.5469], ["Si", 0.5009, 0.8343, 0.5473], ["Si", 0.4997, 0.3333, 0.547], ["Si", 0.6659, 0.667, 0.5476], ["Si", 0.8327, 0.0002, 0.5472], ["Si", 0.6669, 0.167, 0.5472], ["Si", 0.8329, 0.5001, 0.5472], ["Si", 0.998, 0.8325, 0.5465], ["Si", 0.9989, 0.3333, 0.547], ["C", 0.1667, 0.5, 0.5331], ["C", 0.3333, 0.8333, 0.5331], ["C", 0.1667, 1.0, 0.5331], ["C", 0.3333, 0.3333, 0.5331], ["C", 0.5, 0.6667, 0.5331], ["C", 0.5, 0.1667, 0.5331], ["C", 0.6667, 0.5, 0.5331], ["C", 0.8333, 0.8333, 0.5331], ["C", 0.6667, 1.0, 0.5331], ["C", 0.8333, 0.3333, 0.5331], ["C", 0.0, 0.6667, 0.5331], ["C", 0.0, 0.1667, 0.5331], ["Si", 0.1667, 0.5, 0.4914], ["Si", 0.3333, 0.8333, 0.4914], ["Si", 0.1667, 1.0, 0.4914], ["Si", 0.3333, 0.3333, 0.4914], ["Si", 0.5, 0.6667, 0.4914], ["Si", 0.5, 0.1667, 0.4914], ["Si", 0.6667, 0.5, 0.4914], ["Si", 0.8333, 0.8333, 0.4914], ["Si", 0.6667, 1.0, 0.4914], ["Si", 0.8333, 0.3333, 0.4914], ["Si", 0.0, 0.6667, 0.4914], ["Si", 0.0, 0.1667, 0.4914], ["C", 0.1667, 0.6667, 0.4776], ["C", 0.3333, 0.0, 0.4776], ["C", 0.1667, 0.1667, 0.4776], ["C", 0.3333, 0.5, 0.4776], ["C", 0.5, 0.8333, 0.4776], ["C", 0.5, 0.3333, 0.4776], ["C", 0.6667, 0.6667, 0.4776], ["C", 0.8333, 0.0, 0.4776], ["C", 0.6667, 0.1667, 0.4776], ["C", 0.8333, 0.5, 0.4776], ["C", 0.0, 0.8333, 0.4776], ["C", 0.0, 0.3333, 0.4776], ["Si", 0.1667, 0.6667, 0.4361], ["Si", 0.3333, 0.0, 0.4361], ["Si", 0.1667, 0.1667, 0.4361], ["Si", 0.3333, 0.5, 0.4361], ["Si", 0.5, 0.8333, 0.4361], ["Si", 0.5, 0.3333, 0.4361], ["Si", 0.6667, 0.6667, 0.4361], ["Si", 0.8333, 0.0, 0.4361], ["Si", 0.6667, 0.1667, 0.4361], ["Si", 0.8333, 0.5, 0.4361], ["Si", 0.0, 0.8333, 0.4361], ["Si", 0.0, 0.3333, 0.4361], ["C", 1.0, 0.5, 0.4224], ["C", 0.1667, 0.8333, 0.4224], ["C", 0.0, 0.0, 0.4224], ["C", 0.1667, 0.3333, 0.4224], ["C", 0.3333, 0.6667, 0.4224], ["C", 0.3333, 0.1667, 0.4224], ["C", 0.5, 0.5, 0.4224], ["C", 0.6667, 0.8333, 0.4224], ["C", 0.5, 1.0, 0.4224], ["C", 0.6667, 0.3333, 0.4224], ["C", 0.8333, 0.6667, 0.4224], ["C", 0.8333, 0.1667, 0.4224], ["Si", 1.0, 0.5, 0.3808], ["Si", 0.1667, 0.8333, 0.3808], ["Si", 0.0, 0.0, 0.3808], ["Si", 0.1667, 0.3333, 0.3808], ["Si", 0.3333, 0.6667, 0.3808], ["Si", 0.3333, 0.1667, 0.3808], ["Si", 0.5, 0.5, 0.3808], ["Si", 0.6667, 0.8333, 0.3808], ["Si", 0.5, 1.0, 0.3808], ["Si", 0.6667, 0.3333, 0.3808], ["Si", 0.8333, 0.6667, 0.3808], ["Si", 0.8333, 0.1667, 0.3808], ["C", 0.1667, 0.6667, 0.367], ["C", 0.3333, 0.0, 0.367], ["C", 0.1667, 0.1667, 0.367], ["C", 0.3333, 0.5, 0.367], ["C", 0.5, 0.8333, 0.367], ["C", 0.5, 0.3333, 0.367], ["C", 0.6667, 0.6667, 0.367], ["C", 0.8333, 0.0, 0.367], ["C", 0.6667, 0.1667, 0.367], ["C", 0.8333, 0.5, 0.367], ["C", 0.0, 0.8333, 0.367], ["C", 0.0, 0.3333, 0.367], ["H", 0.1667, 0.6667, 0.3434], ["H", 0.3333, 0.0, 0.3434], ["H", 0.1667, 0.1667, 0.3434], ["H", 0.3333, 0.5, 0.3434], ["H", 0.5, 0.8333, 0.3434], ["H", 0.5, 0.3333, 0.3434], ["H", 0.6667, 0.6667, 0.3434], ["H", 0.8333, 0.0, 0.3434], ["H", 0.6667, 0.1667, 0.3434], ["H", 0.8333, 0.5, 0.3434], ["H", 0.0, 0.8333, 0.3434], ["H", 0.0, 0.3333, 0.3434], ["Si", 0.0006, 0.504, 0.9989], ["Si", 0.1741, 0.8402, 0.9973], ["Si", 0.0054, 0.007, 0.0015], ["Si", 0.1701, 0.3409, 0.003], ["Si", 0.3401, 0.6677, 0.9986], ["Si", 0.3357, 0.1717, 0.0026], ["Si", 0.5076, 0.5018, 0.9999], ["Si", 0.6722, 0.8369, 0.9988], ["Si", 0.5051, 0.0034, 0.9983], ["Si", 0.6622, 0.3264, 0.0003], ["Si", 0.8367, 0.6743, 0.0001], ["Si", 0.8386, 0.1732, 0.0002], ["C", 0.1712, 0.6713, 0.0119], ["C", 0.3376, 0.0038, 0.0128], ["C", 0.1691, 0.1715, 0.0155], ["C", 0.3402, 0.5039, 0.014], ["C", 0.5041, 0.8362, 0.0125], ["C", 0.5017, 0.3346, 0.0148], ["C", 0.6701, 0.671, 0.014], ["C", 0.8374, 0.0035, 0.0135], ["C", 0.6689, 0.1659, 0.0143], ["C", 0.8319, 0.5014, 0.0126], ["C", 0.007, 0.8391, 0.0128], ["C", 0.0031, 0.3402, 0.0143], ["Si", 0.1676, 0.6677, 0.0544], ["Si", 0.3341, 0.0, 0.055], ["Si", 0.1668, 0.1672, 0.0564], ["Si", 0.3349, 0.5013, 0.0554], ["Si", 0.5008, 0.8339, 0.0546], ["Si", 0.5004, 0.3337, 0.0559], ["Si", 0.667, 0.6675, 0.0553], ["Si", 0.8336, 0.0002, 0.0552], ["Si", 0.6667, 0.1661, 0.0553], ["Si", 0.8329, 0.5, 0.0547], ["Si", 0.0014, 0.8342, 0.055], ["Si", 0.0001, 0.3349, 0.0556], ["C", 0.1667, 0.5, 0.069], ["C", 0.3333, 0.8333, 0.069], ["C", 0.1667, 1.0, 0.069], ["C", 0.3333, 0.3333, 0.069], ["C", 0.5, 0.6667, 0.069], ["C", 0.5, 0.1667, 0.069], ["C", 0.6667, 0.5, 0.069], ["C", 0.8333, 0.8333, 0.069], ["C", 0.6667, 1.0, 0.069], ["C", 0.8333, 0.3333, 0.069], ["C", 0.0, 0.6667, 0.069], ["C", 0.0, 0.1667, 0.069], ["Si", 0.1667, 0.5, 0.1106], ["Si", 0.3333, 0.8333, 0.1106], ["Si", 0.1667, 1.0, 0.1106], ["Si", 0.3333, 0.3333, 0.1106], ["Si", 0.5, 0.6667, 0.1106], ["Si", 0.5, 0.1667, 0.1106], ["Si", 0.6667, 0.5, 0.1106], ["Si", 0.8333, 0.8333, 0.1106], ["Si", 0.6667, 1.0, 0.1106], ["Si", 0.8333, 0.3333, 0.1106], ["Si", 0.0, 0.6667, 0.1106], ["Si", 0.0, 0.1667, 0.1106], ["C", 0.1667, 0.6667, 0.1245], ["C", 0.3333, 0.0, 0.1245], ["C", 0.1667, 0.1667, 0.1245], ["C", 0.3333, 0.5, 0.1245], ["C", 0.5, 0.8333, 0.1245], ["C", 0.5, 0.3333, 0.1245], ["C", 0.6667, 0.6667, 0.1245], ["C", 0.8333, 0.0, 0.1245], ["C", 0.6667, 0.1667, 0.1245], ["C", 0.8333, 0.5, 0.1245], ["C", 0.0, 0.8333, 0.1245], ["C", 0.0, 0.3333, 0.1245], ["Si", 0.1667, 0.6667, 0.166], ["Si", 0.3333, 0.0, 0.166], ["Si", 0.1667, 0.1667, 0.166], ["Si", 0.3333, 0.5, 0.166], ["Si", 0.5, 0.8333, 0.166], ["Si", 0.5, 0.3333, 0.166], ["Si", 0.6667, 0.6667, 0.166], ["Si", 0.8333, 0.0, 0.166], ["Si", 0.6667, 0.1667, 0.166], ["Si", 0.8333, 0.5, 0.166], ["Si", 0.0, 0.8333, 0.166], ["Si", 0.0, 0.3333, 0.166], ["C", 1.0, 0.5, 0.1797], ["C", 0.1667, 0.8333, 0.1797], ["C", 0.0, 0.0, 0.1797], ["C", 0.1667, 0.3333, 0.1797], ["C", 0.3333, 0.6667, 0.1797], ["C", 0.3333, 0.1667, 0.1797], ["C", 0.5, 0.5, 0.1797], ["C", 0.6667, 0.8333, 0.1797], ["C", 0.5, 1.0, 0.1797], ["C", 0.6667, 0.3333, 0.1797], ["C", 0.8333, 0.6667, 0.1797], ["C", 0.8333, 0.1667, 0.1797], ["Si", 1.0, 0.5, 0.2213], ["Si", 0.1667, 0.8333, 0.2213], ["Si", 0.0, 0.0, 0.2213], ["Si", 0.1667, 0.3333, 0.2213], ["Si", 0.3333, 0.6667, 0.2213], ["Si", 0.3333, 0.1667, 0.2213], ["Si", 0.5, 0.5, 0.2213], ["Si", 0.6667, 0.8333, 0.2213], ["Si", 0.5, 1.0, 0.2213], ["Si", 0.6667, 0.3333, 0.2213], ["Si", 0.8333, 0.6667, 0.2213], ["Si", 0.8333, 0.1667, 0.2213], ["C", 0.1667, 0.6667, 0.2351], ["C", 0.3333, 0.0, 0.2351], ["C", 0.1667, 0.1667, 0.2351], ["C", 0.3333, 0.5, 0.2351], ["C", 0.5, 0.8333, 0.2351], ["C", 0.5, 0.3333, 0.2351], ["C", 0.6667, 0.6667, 0.2351], ["C", 0.8333, 0.0, 0.2351], ["C", 0.6667, 0.1667, 0.2351], ["C", 0.8333, 0.5, 0.2351], ["C", 0.0, 0.8333, 0.2351], ["C", 0.0, 0.3333, 0.2351], ["H", 0.1667, 0.6667, 0.2586], ["H", 0.3333, 0.0, 0.2586], ["H", 0.1667, 0.1667, 0.2586], ["H", 0.3333, 0.5, 0.2586], ["H", 0.5, 0.8333, 0.2586], ["H", 0.5, 0.3333, 0.2586], ["H", 0.6667, 0.6667, 0.2586], ["H", 0.8333, 0.0, 0.2586], ["H", 0.6667, 0.1667, 0.2586], ["H", 0.8333, 0.5, 0.2586], ["H", 0.0, 0.8333, 0.2586], ["H", 0.0, 0.3333, 0.2586], ["O", 0.2767, 0.6753, 0.7782], ["O", 0.7418, 0.6729, 0.9022], ["Si", 0.2808, 0.0616, 0.7425], ["Si", 0.6984, 0.7282, 0.7601], ["O", 0.5687, 0.4481, 0.6834], ["Si", 0.5319, 0.9621, 0.8315], ["O", 0.1714, 0.329, 0.9667], ["Tb", 0.9105, 0.3792, 0.7485], ["O", 0.9551, 0.6955, 0.6956], ["O", 0.2261, 0.7403, 0.6917], ["O", 0.1857, 0.0934, 0.7669], ["Tb", 0.5936, 0.0962, 0.7339], ["O", 0.1439, 0.8275, 0.7994], ["O", 0.8328, 0.1667, 0.6396], ["O", 0.8135, 0.9077, 0.7557], ["O", 0.994, 0.51, 0.9629], ["O", 0.0169, 0.9994, 0.6385], ["O", 0.5346, 0.6814, 0.7704], ["O", 0.9382, 0.6571, 0.8629], ["Tb", 0.8388, 0.4723, 0.6708], ["O", 0.8445, 0.1565, 0.7317], ["O", 0.5237, 0.5, 0.9645], ["O", 0.5015, 0.8558, 0.8595], ["O", 0.41, 0.0119, 0.837], ["O", 0.1611, 0.6439, 0.8315], ["Si", 0.1569, 0.9833, 0.6482], ["O", 0.6713, 0.5283, 0.8507], ["Si", 0.4239, 0.6925, 0.794], ["Si", 0.9543, 0.5521, 0.8876], ["Tb", 0.1841, 0.6652, 0.9341], ["O", 0.034, 0.0355, 0.964], ["O", 0.8419, 0.8316, 0.8506], ["O", 0.8219, 0.6566, 0.6402], ["Si", 0.1278, 0.8116, 0.7004], ["O", 0.9847, 0.3952, 0.6945], ["O", 0.8887, 0.9797, 0.6979], ["O", 0.7094, 0.3722, 0.7609], ["Tb", 0.1845, 0.5371, 0.6702], ["Tb", 0.3449, 0.1282, 0.8051], ["O", 0.8767, 0.0036, 0.9078], ["O", 0.166, 0.9654, 0.6825], ["O", 0.1693, 0.8921, 0.7328], ["Tb", 0.2056, 0.4717, 0.8516], ["O", 0.468, 0.0163, 0.6968], ["Si", 0.1748, 0.1924, 0.9534], ["Si", 0.4731, 0.9027, 0.8912], ["O", 0.9913, 0.5575, 0.7815], ["O", 0.3061, 0.8601, 0.8986], ["Tb", 0.4896, 0.1897, 0.6712], ["Tb", 0.6142, 0.2908, 0.8627], ["Si", 0.3225, 0.3171, 0.8944], ["Tb", 0.7814, 0.49, 0.9406], ["Tb", 0.7554, 0.4854, 0.8041], ["O", 0.341, 0.6847, 0.6378], ["Tb", 0.4928, 0.8575, 0.6714], ["Tb", 0.7645, 0.753, 0.6776], ["Si", 0.1427, 0.6732, 0.7969], ["O", 0.8268, 0.3772, 0.8361], ["Tb", 0.9994, 0.9121, 0.7903], ["O", 0.6919, 0.648, 0.7299], ["Si", 0.4525, 0.4984, 0.6727], ["O", 0.3443, 0.655, 0.9627], ["O", 0.8449, 0.1795, 0.9651], ["O", 0.1065, 0.9495, 0.8908], ["O", 0.3787, 0.5765, 0.8197], ["O", 0.1961, 0.2085, 0.9188], ["O", 0.3143, 0.1762, 0.9655], ["O", 0.5257, 0.667, 0.6823], ["O", 0.9858, 0.6579, 0.9167], ["O", 0.8424, 0.6901, 0.9643], ["O", 0.1275, 0.0211, 0.8292], ["Si", 0.7981, 0.9899, 0.7257], ["O", 0.567, 0.0776, 0.899], ["O", 0.9851, 0.2504, 0.8417], ["O", 0.8682, 0.2484, 0.7887], ["O", 0.3687, 0.194, 0.7194], ["O", 0.4937, 0.0141, 0.6384], ["O", 0.2935, 0.4159, 0.6869], ["O", 0.3023, 0.1368, 0.6376], ["O", 0.7997, 0.4104, 0.8958], ["O", 0.5419, 0.3034, 0.8177], ["O", 0.0971, 0.5352, 0.888], ["O", 0.233, 0.2766, 0.8641], ["Tb", 0.0067, 0.0639, 0.8664], ["O", 0.6286, 0.9131, 0.7174], ["Tb", 0.9801, 0.197, 0.6726], ["Tb", 0.5736, 0.4046, 0.7299], ["O", 0.6771, 0.8459, 0.6407], ["O", 0.5152, 0.8679, 0.8028], ["O", 0.141, 0.331, 0.6386], ["O", 0.6919, 0.1042, 0.8346], ["O", 0.6658, 0.3301, 0.6388], ["Tb", 0.9483, 0.8568, 0.9259], ["Si", 0.7842, 0.6774, 0.8664], ["Si", 0.8513, 0.2473, 0.8235], ["O", 0.6825, 0.3026, 0.705], ["O", 0.6405, 0.3057, 0.965], ["O", 0.5217, 0.8246, 0.9145], ["O", 0.4644, 0.4827, 0.6374], ["O", 0.7865, 0.6981, 0.7858], ["O", 0.1874, 0.8533, 0.9605], ["Tb", 0.534, 0.6427, 0.9308], ["O", 0.3696, 0.485, 0.9002], ["O", 0.505, 0.0086, 0.9622], ["O", 0.0067, 0.5104, 0.6381], ["Tb", 0.1676, 0.8558, 0.8542], ["Tb", 0.3875, 0.068, 0.9304], ["Tb", 0.7199, 0.0296, 0.9329], ["O", 0.4123, 0.0681, 0.7632], ["O", 0.6813, 0.8403, 0.9627], ["O", 0.4454, 0.2678, 0.8979], ["O", 0.1592, 0.8449, 0.6348]]}, "structure_after_r2scan": {"lattice_angstrom": [[9.228, 5.328, 0.0], [-9.228, 5.328, 0.0], [0.0, 0.0, 45.516]], "sites_fractional": [["Si", 0.9996, 0.4997, 0.602], ["Si", 0.1628, 0.8297, 0.5987], ["Si", 0.997, 0.998, 0.6007], ["Si", 0.1593, 0.3329, 0.6023], ["Si", 0.3341, 0.6698, 0.6015], ["Si", 0.3277, 0.1628, 0.6], ["Si", 0.4907, 0.4957, 0.6022], ["Si", 0.6657, 0.833, 0.6046], ["Si", 0.4981, 0.0014, 0.6024], ["Si", 0.6656, 0.3308, 0.6027], ["Si", 0.8269, 0.661, 0.6038], ["Si", 0.8309, 0.1664, 0.6038], ["C", 0.1654, 0.6653, 0.5876], ["C", 0.3311, 0.9987, 0.5871], ["C", 0.1632, 0.1666, 0.5881], ["C", 0.3281, 0.4989, 0.5882], ["C", 0.5017, 0.8357, 0.5888], ["C", 0.4968, 0.3308, 0.5891], ["C", 0.6616, 0.6639, 0.5899], ["C", 0.8313, 0.9991, 0.5895], ["C", 0.6654, 0.1657, 0.5886], ["C", 0.8313, 0.4988, 0.5889], ["C", 0.9934, 0.8295, 0.5879], ["C", 0.9949, 0.3319, 0.588], ["Si", 0.1664, 0.6659, 0.5464], ["Si", 0.3337, 0.9999, 0.5462], ["Si", 0.1659, 0.1669, 0.5465], ["Si", 0.3322, 0.4999, 0.5469], ["Si", 0.501, 0.834, 0.5473], ["Si", 0.4996, 0.3327, 0.547], ["Si", 0.6657, 0.6664, 0.5477], ["Si", 0.8327, 0.9997, 0.5473], ["Si", 0.667, 0.1666, 0.5472], ["Si", 0.8329, 0.4996, 0.5472], ["Si", 0.9977, 0.832, 0.5466], ["Si", 0.9986, 0.3329, 0.547], ["C", 0.1667, 0.5, 0.5331], ["C", 0.3333, 0.8333, 0.5331], ["C", 0.1667, 1.0, 0.5331], ["C", 0.3333, 0.3333, 0.5331], ["C", 0.5, 0.6667, 0.5331], ["C", 0.5, 0.1667, 0.5331], ["C", 0.6667, 0.5, 0.5331], ["C", 0.8333, 0.8333, 0.5331], ["C", 0.6667, 1.0, 0.5331], ["C", 0.8333, 0.3333, 0.5331], ["C", 0.0, 0.6667, 0.5331], ["C", 0.0, 0.1667, 0.5331], ["Si", 0.1667, 0.5, 0.4914], ["Si", 0.3333, 0.8333, 0.4914], ["Si", 0.1667, 1.0, 0.4914], ["Si", 0.3333, 0.3333, 0.4914], ["Si", 0.5, 0.6667, 0.4914], ["Si", 0.5, 0.1667, 0.4914], ["Si", 0.6667, 0.5, 0.4914], ["Si", 0.8333, 0.8333, 0.4914], ["Si", 0.6667, 1.0, 0.4914], ["Si", 0.8333, 0.3333, 0.4914], ["Si", 0.0, 0.6667, 0.4914], ["Si", 0.0, 0.1667, 0.4914], ["C", 0.1667, 0.6667, 0.4776], ["C", 0.3333, 0.0, 0.4776], ["C", 0.1667, 0.1667, 0.4776], ["C", 0.3333, 0.5, 0.4776], ["C", 0.5, 0.8333, 0.4776], ["C", 0.5, 0.3333, 0.4776], ["C", 0.6667, 0.6667, 0.4776], ["C", 0.8333, 0.0, 0.4776], ["C", 0.6667, 0.1667, 0.4776], ["C", 0.8333, 0.5, 0.4776], ["C", 0.0, 0.8333, 0.4776], ["C", 0.0, 0.3333, 0.4776], ["Si", 0.1667, 0.6667, 0.4361], ["Si", 0.3333, 0.0, 0.4361], ["Si", 0.1667, 0.1667, 0.4361], ["Si", 0.3333, 0.5, 0.4361], ["Si", 0.5, 0.8333, 0.4361], ["Si", 0.5, 0.3333, 0.4361], ["Si", 0.6667, 0.6667, 0.4361], ["Si", 0.8333, 0.0, 0.4361], ["Si", 0.6667, 0.1667, 0.4361], ["Si", 0.8333, 0.5, 0.4361], ["Si", 0.0, 0.8333, 0.4361], ["Si", 0.0, 0.3333, 0.4361], ["C", 1.0, 0.5, 0.4224], ["C", 0.1667, 0.8333, 0.4224], ["C", 0.0, 0.0, 0.4224], ["C", 0.1667, 0.3333, 0.4224], ["C", 0.3333, 0.6667, 0.4224], ["C", 0.3333, 0.1667, 0.4224], ["C", 0.5, 0.5, 0.4224], ["C", 0.6667, 0.8333, 0.4224], ["C", 0.5, 1.0, 0.4224], ["C", 0.6667, 0.3333, 0.4224], ["C", 0.8333, 0.6667, 0.4224], ["C", 0.8333, 0.1667, 0.4224], ["Si", 1.0, 0.5, 0.3808], ["Si", 0.1667, 0.8333, 0.3808], ["Si", 0.0, 0.0, 0.3808], ["Si", 0.1667, 0.3333, 0.3808], ["Si", 0.3333, 0.6667, 0.3808], ["Si", 0.3333, 0.1667, 0.3808], ["Si", 0.5, 0.5, 0.3808], ["Si", 0.6667, 0.8333, 0.3808], ["Si", 0.5, 1.0, 0.3808], ["Si", 0.6667, 0.3333, 0.3808], ["Si", 0.8333, 0.6667, 0.3808], ["Si", 0.8333, 0.1667, 0.3808], ["C", 0.1667, 0.6667, 0.367], ["C", 0.3333, 0.0, 0.367], ["C", 0.1667, 0.1667, 0.367], ["C", 0.3333, 0.5, 0.367], ["C", 0.5, 0.8333, 0.367], ["C", 0.5, 0.3333, 0.367], ["C", 0.6667, 0.6667, 0.367], ["C", 0.8333, 0.0, 0.367], ["C", 0.6667, 0.1667, 0.367], ["C", 0.8333, 0.5, 0.367], ["C", 0.0, 0.8333, 0.367], ["C", 0.0, 0.3333, 0.367], ["H", 0.1667, 0.6667, 0.3434], ["H", 0.3333, 0.0, 0.3434], ["H", 0.1667, 0.1667, 0.3434], ["H", 0.3333, 0.5, 0.3434], ["H", 0.5, 0.8333, 0.3434], ["H", 0.5, 0.3333, 0.3434], ["H", 0.6667, 0.6667, 0.3434], ["H", 0.8333, 0.0, 0.3434], ["H", 0.6667, 0.1667, 0.3434], ["H", 0.8333, 0.5, 0.3434], ["H", 0.0, 0.8333, 0.3434], ["H", 0.0, 0.3333, 0.3434], ["Si", 0.0092, 0.5036, 0.0], ["Si", 0.1729, 0.8372, 0.9973], ["Si", 0.0039, 0.0044, 0.001], ["Si", 0.1694, 0.3373, 0.0027], ["Si", 0.3403, 0.6654, 0.9997], ["Si", 0.3339, 0.1685, 0.0031], ["Si", 0.5014, 0.4986, 0.9998], ["Si", 0.6719, 0.8333, 0.9991], ["Si", 0.5052, 0.9984, 0.9992], ["Si", 0.6542, 0.3203, 0.9998], ["Si", 0.8317, 0.6657, 0.9986], ["Si", 0.837, 0.1745, 0.9999], ["C", 0.1729, 0.6717, 0.013], ["C", 0.337, 0.0012, 0.0129], ["C", 0.1674, 0.1678, 0.0155], ["C", 0.3366, 0.5002, 0.0147], ["C", 0.5049, 0.8333, 0.0133], ["C", 0.4991, 0.3329, 0.0149], ["C", 0.6687, 0.6667, 0.0136], ["C", 0.8368, 0.0038, 0.0129], ["C", 0.667, 0.1645, 0.0144], ["C", 0.8318, 0.4957, 0.0112], ["C", 0.0023, 0.8341, 0.0117], ["C", 0.0035, 0.3369, 0.0147], ["Si", 0.1681, 0.668, 0.0548], ["Si", 0.334, 0.9995, 0.055], ["Si", 0.1665, 0.1667, 0.0564], ["Si", 0.3341, 0.5004, 0.0556], ["Si", 0.5011, 0.8333, 0.0549], ["Si", 0.5, 0.3334, 0.0559], ["Si", 0.6668, 0.6667, 0.055], ["Si", 0.8335, 0.0005, 0.0549], ["Si", 0.6664, 0.166, 0.0554], ["Si", 0.8324, 0.4986, 0.0543], ["Si", 0.0003, 0.8331, 0.0546], ["Si", 0.0004, 0.3341, 0.0557], ["C", 0.1667, 0.5, 0.069], ["C", 0.3333, 0.8333, 0.069], ["C", 0.1667, 1.0, 0.069], ["C", 0.3333, 0.3333, 0.069], ["C", 0.5, 0.6667, 0.069], ["C", 0.5, 0.1667, 0.069], ["C", 0.6667, 0.5, 0.069], ["C", 0.8333, 0.8333, 0.069], ["C", 0.6667, 1.0, 0.069], ["C", 0.8333, 0.3333, 0.069], ["C", 0.0, 0.6667, 0.069], ["C", 0.0, 0.1667, 0.069], ["Si", 0.1667, 0.5, 0.1106], ["Si", 0.3333, 0.8333, 0.1106], ["Si", 0.1667, 1.0, 0.1106], ["Si", 0.3333, 0.3333, 0.1106], ["Si", 0.5, 0.6667, 0.1106], ["Si", 0.5, 0.1667, 0.1106], ["Si", 0.6667, 0.5, 0.1106], ["Si", 0.8333, 0.8333, 0.1106], ["Si", 0.6667, 1.0, 0.1106], ["Si", 0.8333, 0.3333, 0.1106], ["Si", 0.0, 0.6667, 0.1106], ["Si", 0.0, 0.1667, 0.1106], ["C", 0.1667, 0.6667, 0.1245], ["C", 0.3333, 0.0, 0.1245], ["C", 0.1667, 0.1667, 0.1245], ["C", 0.3333, 0.5, 0.1245], ["C", 0.5, 0.8333, 0.1245], ["C", 0.5, 0.3333, 0.1245], ["C", 0.6667, 0.6667, 0.1245], ["C", 0.8333, 0.0, 0.1245], ["C", 0.6667, 0.1667, 0.1245], ["C", 0.8333, 0.5, 0.1245], ["C", 0.0, 0.8333, 0.1245], ["C", 0.0, 0.3333, 0.1245], ["Si", 0.1667, 0.6667, 0.166], ["Si", 0.3333, 0.0, 0.166], ["Si", 0.1667, 0.1667, 0.166], ["Si", 0.3333, 0.5, 0.166], ["Si", 0.5, 0.8333, 0.166], ["Si", 0.5, 0.3333, 0.166], ["Si", 0.6667, 0.6667, 0.166], ["Si", 0.8333, 0.0, 0.166], ["Si", 0.6667, 0.1667, 0.166], ["Si", 0.8333, 0.5, 0.166], ["Si", 0.0, 0.8333, 0.166], ["Si", 0.0, 0.3333, 0.166], ["C", 1.0, 0.5, 0.1797], ["C", 0.1667, 0.8333, 0.1797], ["C", 0.0, 0.0, 0.1797], ["C", 0.1667, 0.3333, 0.1797], ["C", 0.3333, 0.6667, 0.1797], ["C", 0.3333, 0.1667, 0.1797], ["C", 0.5, 0.5, 0.1797], ["C", 0.6667, 0.8333, 0.1797], ["C", 0.5, 1.0, 0.1797], ["C", 0.6667, 0.3333, 0.1797], ["C", 0.8333, 0.6667, 0.1797], ["C", 0.8333, 0.1667, 0.1797], ["Si", 1.0, 0.5, 0.2213], ["Si", 0.1667, 0.8333, 0.2213], ["Si", 0.0, 0.0, 0.2213], ["Si", 0.1667, 0.3333, 0.2213], ["Si", 0.3333, 0.6667, 0.2213], ["Si", 0.3333, 0.1667, 0.2213], ["Si", 0.5, 0.5, 0.2213], ["Si", 0.6667, 0.8333, 0.2213], ["Si", 0.5, 1.0, 0.2213], ["Si", 0.6667, 0.3333, 0.2213], ["Si", 0.8333, 0.6667, 0.2213], ["Si", 0.8333, 0.1667, 0.2213], ["C", 0.1667, 0.6667, 0.2351], ["C", 0.3333, 0.0, 0.2351], ["C", 0.1667, 0.1667, 0.2351], ["C", 0.3333, 0.5, 0.2351], ["C", 0.5, 0.8333, 0.2351], ["C", 0.5, 0.3333, 0.2351], ["C", 0.6667, 0.6667, 0.2351], ["C", 0.8333, 0.0, 0.2351], ["C", 0.6667, 0.1667, 0.2351], ["C", 0.8333, 0.5, 0.2351], ["C", 0.0, 0.8333, 0.2351], ["C", 0.0, 0.3333, 0.2351], ["H", 0.1667, 0.6667, 0.2586], ["H", 0.3333, 0.0, 0.2586], ["H", 0.1667, 0.1667, 0.2586], ["H", 0.3333, 0.5, 0.2586], ["H", 0.5, 0.8333, 0.2586], ["H", 0.5, 0.3333, 0.2586], ["H", 0.6667, 0.6667, 0.2586], ["H", 0.8333, 0.0, 0.2586], ["H", 0.6667, 0.1667, 0.2586], ["H", 0.8333, 0.5, 0.2586], ["H", 0.0, 0.8333, 0.2586], ["H", 0.0, 0.3333, 0.2586], ["O", 0.2925, 0.6778, 0.7784], ["O", 0.7617, 0.6847, 0.8982], ["Si", 0.2812, 0.0461, 0.7438], ["Si", 0.7056, 0.719, 0.7589], ["O", 0.5642, 0.4364, 0.6836], ["Si", 0.5508, 0.9555, 0.8323], ["O", 0.1691, 0.3232, 0.9664], ["Tb", 0.9247, 0.3701, 0.7474], ["O", 0.9586, 0.6906, 0.6946], ["O", 0.23, 0.7367, 0.6906], ["O", 0.1871, 0.0764, 0.7686], ["Tb", 0.5989, 0.0896, 0.7338], ["O", 0.1449, 0.8151, 0.8007], ["O", 0.835, 0.164, 0.6397], ["O", 0.8181, 0.898, 0.7553], ["O", 0.024, 0.5121, 0.9641], ["O", 0.018, 0.9978, 0.6385], ["O", 0.5419, 0.6721, 0.7694], ["O", 0.9546, 0.6517, 0.863], ["Tb", 0.8419, 0.4672, 0.6705], ["O", 0.8512, 0.1464, 0.731], ["O", 0.5038, 0.4913, 0.9647], ["O", 0.5206, 0.8539, 0.8612], ["O", 0.4282, 0.0043, 0.8367], ["O", 0.1761, 0.6374, 0.8315], ["Si", 0.1575, 0.9807, 0.6483], ["O", 0.6918, 0.525, 0.849], ["Si", 0.4368, 0.6867, 0.7938], ["Si", 0.9707, 0.5492, 0.888], ["Tb", 0.2133, 0.6805, 0.9335], ["O", 0.0335, 0.034, 0.9635], ["O", 0.8689, 0.8269, 0.8448], ["O", 0.8206, 0.6516, 0.6399], ["Si", 0.1302, 0.8058, 0.6997], ["O", 0.9874, 0.3884, 0.6947], ["O", 0.8911, 0.9675, 0.6973], ["O", 0.7187, 0.3564, 0.7597], ["Tb", 0.1886, 0.5298, 0.6698], ["Tb", 0.3558, 0.1189, 0.8054], ["O", 0.8866, 0.995, 0.9081], ["O", 0.1716, 0.963, 0.6825], ["O", 0.1713, 0.8804, 0.7325], ["Tb", 0.2233, 0.4684, 0.8522], ["O", 0.4709, 0.0092, 0.697], ["Si", 0.1774, 0.1895, 0.953], ["Si", 0.4878, 0.9023, 0.8925], ["O", 0.0058, 0.5475, 0.7813], ["O", 0.3244, 0.8721, 0.8984], ["Tb", 0.49, 0.1815, 0.6708], ["Tb", 0.6324, 0.2894, 0.8621], ["Si", 0.3383, 0.3166, 0.8947], ["Tb", 0.8203, 0.4619, 0.9439], ["Tb", 0.7716, 0.4756, 0.8027], ["O", 0.3392, 0.6806, 0.637], ["Tb", 0.4904, 0.8495, 0.6709], ["Tb", 0.7553, 0.742, 0.6771], ["Si", 0.1542, 0.6664, 0.7971], ["O", 0.8434, 0.3707, 0.8361], ["Tb", 0.9975, 0.9009, 0.7944], ["O", 0.6957, 0.6402, 0.7283], ["Si", 0.4448, 0.4815, 0.6728], ["O", 0.349, 0.6558, 0.9645], ["O", 0.8404, 0.1934, 0.9646], ["O", 0.1108, 0.9373, 0.8907], ["O", 0.3903, 0.5669, 0.8188], ["O", 0.2078, 0.2068, 0.9185], ["O", 0.3135, 0.1718, 0.966], ["O", 0.5088, 0.6489, 0.6825], ["O", 0.9972, 0.6503, 0.9173], ["O", 0.8281, 0.6614, 0.9623], ["O", 0.1491, 0.0191, 0.8311], ["Si", 0.8028, 0.9794, 0.7252], ["O", 0.5905, 0.0763, 0.9004], ["O", 0.0042, 0.2474, 0.8419], ["O", 0.8863, 0.2423, 0.7889], ["O", 0.3723, 0.1835, 0.7219], ["O", 0.4927, 0.0096, 0.6381], ["O", 0.2841, 0.3904, 0.6861], ["O", 0.3019, 0.1336, 0.6374], ["O", 0.8191, 0.4036, 0.8961], ["O", 0.5593, 0.295, 0.8172], ["O", 0.1177, 0.5398, 0.8881], ["O", 0.2516, 0.2715, 0.8642], ["Tb", 0.0245, 0.0612, 0.8673], ["O", 0.6337, 0.904, 0.7167], ["Tb", 0.9863, 0.1897, 0.6723], ["Tb", 0.5776, 0.3948, 0.7302], ["O", 0.6728, 0.8377, 0.6407], ["O", 0.535, 0.8591, 0.8041], ["O", 0.1415, 0.3284, 0.6378], ["O", 0.7112, 0.097, 0.835], ["O", 0.666, 0.3272, 0.6386], ["Tb", 0.9613, 0.8459, 0.9266], ["Si", 0.8051, 0.6774, 0.8636], ["Si", 0.8696, 0.2417, 0.8237], ["O", 0.6822, 0.2935, 0.704], ["O", 0.6218, 0.2938, 0.964], ["O", 0.519, 0.8119, 0.9164], ["O", 0.4635, 0.4758, 0.6374], ["O", 0.7918, 0.6833, 0.784], ["O", 0.1857, 0.849, 0.9608], ["Tb", 0.5636, 0.6391, 0.9294], ["O", 0.385, 0.4847, 0.8996], ["O", 0.511, 0.9988, 0.9632], ["O", 0.0099, 0.5069, 0.6379], ["Tb", 0.1841, 0.8502, 0.8545], ["Tb", 0.4223, 0.0916, 0.9331], ["Tb", 0.7321, 0.0217, 0.9338], ["O", 0.4126, 0.0475, 0.7638], ["O", 0.6886, 0.8355, 0.9631], ["O", 0.4643, 0.2722, 0.8985], ["O", 0.1579, 0.8423, 0.6346]]}, "definitions": "The barrier for holes is the channel's valence edge less the insulator's, and that for electrons is the insulator's conduction edge less the channel's. By our own rule, the glass's valence edge passes over one filled level for every 20 anions, which in oxides usually puts it 0.2 to 0.7 eV under the highest, and with nitrogen can put it further. Its conduction edge passes over up to as many empty levels that are spread over fewer than ten atoms.", "run_times": ["r²SCAN and HSE06 on the channel's crystal in our DFT code (8 atoms): 8 s on 16 vCPUs (Intel Xeon).", "melt, quench and vibrations of the glass with PET-MAD, 6 runs (108 atoms): 1,714 to 2,424 s each on 4 vCPUs (AMD EPYC).", "r²SCAN relaxation of the glass in our DFT code, 6 runs (108 atoms): 284 to 584 s each on 16 vCPUs (Intel Xeon).", "levels of the glass in our DFT code, once with HSE06 and twice with dielectric-dependent PBE0, 6 runs (108 atoms): 328 to 396 s each on 16 vCPUs (Intel Xeon).", "melt and quench of the insulator on the channel with PET-MAD, 10 runs (280 atoms): 717 to 1,621 s each on 16 vCPUs (AMD EPYC, Intel Xeon).", "r²SCAN relaxation of the stack in our DFT code, 10 runs (376 atoms): 238 to 366 s each on 16 vCPUs (Intel Xeon)."]}